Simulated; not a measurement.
{"formula": "KLiMoO4·H2O", "space_group": "Pbca", "property": "refractive index and optical absorption", "method": {"name": "r²SCAN by independent particles, moved to HSE06's gap, without excitons, local fields, phonons or spin–orbit coupling", "program": "dft", "known_error": "In our tests on 54 crystals with direct gaps over 1.2 eV, it missed the refractive index measured below the gap by 3% on average, while Abbe numbers were about a quarter too high, and absorption near the edge was often only half the measured."}, "notes": ["The onsets share the error of HSE06's gap. In our tests on 35 oxides of early transition metals to which it gave over 4 eV, HSE06's gap was always wider than the measured one, mostly an edge of absorption, by 1.0 eV on average.", "Coordinates of k are in the reciprocal axes of the conventional cell.", "The remaining notes are on the crystal's structure and ground state.", "In a wide-gap oxide of Ti, V, Nb, Ta, Mo or W, the gap in r²SCAN is typically 0 to 15% below the measured edge of absorption, by our tests."], "values": {"refractive_index_at_long_wavelengths": 1.73, "electronic_permittivity": 3.01, "refractive_index_at_589_nm": 1.76, "refractive_index_at_589_nm_by_polarisation": {"along a": 1.76, "along b": 1.79, "along c": 1.75}, "birefringence_at_long_wavelengths": 0.038, "birefringence_at_589_nm": 0.039, "abbe_number": 36, "onset_of_direct_absorption_at_1_per_μm_eV": 6.13, "onset_above_band_gap_eV": 0.05, "onset_of_direct_absorption_at_10_per_μm_eV": 6.19, "direct_absorption_at_589_nm_per_μm": 0, "efficiency_of_an_ideal_solar_cell_0.5_μm_thick_by_direct_absorption_percent": 0.0}, "structure": {"cell": {"a": 7.675, "b": 12.818, "c": 10.601}, "sites": [["K", "8c", 0.1874, 0.133, 0.1969], ["Li", "8c", 0.0127, 0.1766, 0.9314], ["Mo", "8c", 0.0632, 0.6243, 0.8696], ["O", "8c", 0.0327, 0.005, 0.6681], ["O", "8c", 0.0659, 0.1944, 0.5192], ["O", "8c", 0.0809, 0.7027, 0.7324], ["O", "8c", 0.139, 0.6048, 0.447], ["O", "8c", 0.226, 0.1011, 0.9337], ["H", "8c", 0.1611, 0.5293, 0.4436], ["H", "8c", 0.2521, 0.6352, 0.4729]], "relaxed_in": "r²SCAN", "starting_structure": "a measured one from the Crystallography Open Database"}, "ground_state": {"method": "r²SCAN", "program": "dft", "energy_above_hull_meV_per_atom": 0, "magnetic_order": "none"}, "notes_on_the_results": {"notes": ["Every transition is moved up by 1.12 eV, which makes the least direct gap 6.10 eV, as in HSE06. The band gap in HSE06 is 6.08 eV, and without phonons nothing is absorbed between the two.", "The transition across r²SCAN's least direct gap, at a point near k = (0.3, 0, 0), is weak: its Kane energy 2|p|²/m is 0.02 eV, as a mean over polarisations (0.03 along a, 0.00 along b and 0.02 along c). Several states lie at each end, and the Kane energy is summed over those at one end. The first transition at that point whose mean Kane energy is 1 eV or more lies 0.18 eV higher. But absorption is strong just above that gap, so the transition across the least direct gap doesn't describe the edge.", "The polarisations' onsets lie close together: their spread, from where one reaches 1 per μm to where all do, is 0.03 eV.", "Up to 13 eV, the mean ε₂, smoothed by 0.1 eV, has peaks of 7.2 at 6.5 eV, 4.8 at 9.7 eV and 3.5 at 11.1 eV."]}, "run_times": {"this_property": ["HSE06 single point with band energies (80 atoms, 4 k-points, bands at 8 k-points): 53 s on 32 vCPUs (Intel Xeon).", "r²SCAN single point with independent-particle optics (80 atoms, 24 k-points, 499 bands, k·p interpolation between the k-points): 1.8 min on 16 vCPUs (AMD EPYC).", "r²SCAN single point with independent-particle optics (80 atoms, 24 k-points, 1 k-point for the optics, 185 empty bands): 44 s on 16 vCPUs (AMD EPYC).", "Together these used 69 vCPU-minutes."]}}